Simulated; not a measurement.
{"formula": "Y8P3Se4S", "space_group": "R-3m", "property": "Bader charges", "method": {"name": "r²SCAN, with Bader's analysis of the density", "program": "our DFT code", "known_error": "In our tests on over 100 crystals, our DFT code's and VASP's mean charges of an element differed by 0.01 e in the median, and by about 0.3 e at most, in perchlorates, where our DFT code's match a calculation with all the electrons."}, "notes": ["A Bader charge is not an oxidation state: in a salt it's usually smaller, and in an alloy it also counts how the atoms share the space.", "Our own script averages the atoms' charges, and gives any maximum of the density on a bond between two like atoms of a non-metal or metalloid to those atoms.", "Electrons between the atoms, as in an electride, count as an atom's unless the density has a maximum there."], "structure": {"cell": {"a": 8.018, "c": 20.042}, "sites": [["Y", "6c", 0, 0, 0.2424], ["Y", "18h", 0.1645, 0.8355, 0.0908], ["P", "9d", 0.5, 0, 0.5], ["Se", "3a", 0, 0, 0], ["Se", "9e", 0.5, 0, 0], ["S", "3b", 0, 0, 0.5]], "relaxed_in": "r²SCAN", "starting_structure": "a calculated one from the Alexandria database"}, "values": {"mean_charges_e": {"Y": 1.77, "P": -2.12, "Se": -1.52, "S": -1.69}, "mean_basin_volumes_Å3": {"Y": 15.6, "P": 30.4, "Se": 32.1, "S": 27.9}}, "ground_state": {"method": "r²SCAN", "program": "our DFT code", "energy_above_hull_meV_per_atom": 0, "magnetic_order": "none"}, "run_times": {"this_property": ["Our DFT code, r²SCAN single point with Bader charges (16 atoms, 700 k-points): 18 s on 16 vCPUs (AMD EPYC)."]}}